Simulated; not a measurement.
{"formula": "Ba5Ru2O10", "space_group": "C222_1", "property": "electric field gradients and quadrupole couplings", "method": {"name": "r²SCAN", "program": "dft", "known_error": "In our tests on 74 crystals, none a known magnet or with a U, 83 quadrupole couplings lay typically 10% from the measured ones, but small ones can be far off, and in four salts with nearly degenerate d orbitals Fe's Mössbauer splittings were mostly 1.6 to 3 times too large."}, "notes": ["The gradients are for atoms at rest. Vzz is the tensor's principal value of largest size. A coupling is the size of eQVzz/h, for the isotope's tabulated quadrupole moment Q (Stone, IAEA, INDC(NDS)-0833, 2021). A site's number counts its element's sites in the structure's order.", "The gradients are those of the magnetic state, whose order, uneven filling of the orbitals or slight distortion can give a site a gradient or an asymmetry that the structure's symmetry forbids. Where it makes a site's atoms differ, the largest is given. An NQR line leaves out the hyperfine field of that order, which would split it.", "The remaining notes are on the crystal's structure and ground state.", "r²SCAN can choose the wrong magnetic order, or give one to a crystal that really has none."], "caution": "The crystal's structure or ground state is in some doubt; see the notes after the results.", "values": {"sites": {"Ba1": {"Vzz_1e21_V_per_m2": 0.63, "asymmetry": 0.51, "isotope": "137Ba", "quadrupole_coupling_size_MHz": 3.62, "highest_NQR_line_MHz": 1.89}, "Ba2": {"Vzz_1e21_V_per_m2": -13.2, "asymmetry": 0.13, "isotope": "137Ba", "quadrupole_coupling_size_MHz": 75.3, "highest_NQR_line_MHz": 37.8}, "Ba3": {"Vzz_1e21_V_per_m2": -21.0, "asymmetry": 0.68, "isotope": "137Ba", "quadrupole_coupling_size_MHz": 120, "highest_NQR_line_MHz": 64.2}, "Ru": {"Vzz_1e21_V_per_m2": -1.72, "asymmetry": 0.38, "isotope": "101Ru", "quadrupole_coupling_size_MHz": 19.1, "highest_NQR_line_MHz": 5.58}, "O1": {"Vzz_1e21_V_per_m2": -4.37, "asymmetry": 0.22, "Vzz_axis": "along c", "isotope": "17O", "quadrupole_coupling_size_MHz": 2.71, "highest_NQR_line_MHz": 0.804}, "O2": {"Vzz_1e21_V_per_m2": -5.33, "asymmetry": 0.04, "Vzz_axis": "along a", "isotope": "17O", "quadrupole_coupling_size_MHz": 3.3, "highest_NQR_line_MHz": 0.99}, "O3": {"Vzz_1e21_V_per_m2": 5.84, "asymmetry": 0.09, "Vzz_axis": "towards a neighbouring Ru", "isotope": "17O", "quadrupole_coupling_size_MHz": 3.62, "highest_NQR_line_MHz": 1.08}, "O4": {"Vzz_1e21_V_per_m2": -5.29, "asymmetry": 0.03, "Vzz_axis": "at 89° to its shortest bond (to Ru)", "isotope": "17O", "quadrupole_coupling_size_MHz": 3.28, "highest_NQR_line_MHz": 0.983}, "O5": {"Vzz_1e21_V_per_m2": 6.08, "asymmetry": 0.17, "Vzz_axis": "towards a neighbouring Ru", "isotope": "17O", "quadrupole_coupling_size_MHz": 3.77, "highest_NQR_line_MHz": 1.12}, "O6": {"Vzz_1e21_V_per_m2": 5.26, "asymmetry": 0.04, "Vzz_axis": "towards a neighbouring Ru", "isotope": "17O", "quadrupole_coupling_size_MHz": 3.26, "highest_NQR_line_MHz": 0.977}}}, "structure": {"cell": {"a": 5.976, "b": 10.368, "c": 17.887}, "sites": [["Ba", "4b", 0, 0.1651, 0.25], ["Ba", "8c", 0.0038, 0.4985, 0.1346], ["Ba", "8c", 0.0288, 0.1625, 0.4851], ["Ru", "8c", 0.0028, 0.168, 0.8262], ["O", "4a", 0.6194, 0, 0], ["O", "4b", 0, 0.6843, 0.25], ["O", "8c", 0.0171, 0.0131, 0.8817], ["O", "8c", 0.2216, 0.095, 0.748], ["O", "8c", 0.2242, 0.2465, 0.6156], ["O", "8c", 0.2386, 0.2429, 0.8817]], "relaxed_in": "r²SCAN", "starting_structure": "a guess, made by putting other elements into another crystal's structure, and relaxing or resizing it with learned potentials"}, "ground_state": {"method": "r²SCAN", "program": "dft", "energy_above_hull_meV_per_atom": 0, "magnetic_order": "antiferromagnetic"}, "notes_on_the_results": {"notes": ["By Löwdin's projections, O2's p orbital along the axis of Vzz holds 1.73 electrons, and the two across it 1.61 each on average; O3's p orbital along the axis of Vzz holds 1.52 electrons, and the two across it 1.68 each on average; O5's p orbital along the axis of Vzz holds 1.52 electrons, and the two across it 1.68 each on average. These counts move charge from anions to cations, so they compare only between sites with like neighbours, and to about 0.03 electron. In our tests an imbalance of under 0.2 electron followed the gradient poorly.", "The remaining notes are on the crystal's structure and ground state.", "The crystal's relaxation began in space group Cmc2_1 with 34 atoms in the primitive cell, and didn't keep that symmetry.", "Without a U, the gap in r²SCAN of a compound with moments on an open d shell can be several times too narrow.", "The ground state leaves out spin–orbit coupling, which is strong on Ru, and can change or remove the moments, and with them the order and any gap."]}, "run_times": {"this_property": ["r²SCAN single point with electric field gradients (68 atoms, 40 k-points, spin-polarised): 5.4 min on 16 vCPUs (AMD EPYC).", "r²SCAN single point (68 atoms, 40 k-points, spin-polarised): 4.5 min on 16 vCPUs (AMD EPYC).", "Together these used 2.6 vCPU-hours."]}}